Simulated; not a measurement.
{"formula": "Ti2O3", "space_group": "Cc", "property": "band gap", "method": {"name": "HSE06, without phonons or spin–orbit coupling", "program": "dft", "known_error": "In our tests on seven magnetic oxides of Ti or V, HSE06's gap was 0.9 to 2.2 eV wider than the measured one."}, "notes": ["HSE06 can hold up moments and open a false gap in a compound that is really a metal, as many with one d electron or a mixed valence are.", "Coordinates of k are in the reciprocal axes of the conventional cell.", "The remaining notes are on the crystal's structure and ground state.", "r²SCAN+U can choose the wrong magnetic order, or give one to a crystal that really has none.", "A U can give moments to a compound with one d electron that really has none, as it does the metal SrVO₃, and VO₂, whose ions really pair.", "With a U, an order of the d orbitals can distort a crystal far more than it really does."], "caution": "The crystal's structure or ground state is in some doubt; see the notes after the results.", "structure": {"cell": {"a": 5.238, "b": 9.109, "c": 9.579, "beta": 91.09}, "sites": [["Ti", "4a", 0, 0.0042, 0], ["Ti", "4a", 0.0028, 0.3293, 0.4614], ["Ti", "4a", 0.0046, 0.3311, 0.7489], ["Ti", "4a", 0.0049, 0.3396, 0.0358], ["O", "4a", 0.1455, 0.1756, 0.6084], ["O", "4a", 0.1616, 0.4732, 0.6145], ["O", "4a", 0.1863, 0.1662, 0.1052], ["O", "4a", 0.3203, 0.3491, 0.8908], ["O", "4a", 0.3528, 0.0146, 0.393], ["O", "4a", 0.3604, 0.3143, 0.3821]], "relaxed_in": "r²SCAN+U (U = 1.4 eV on Ti)", "starting_structure": "a calculated one from the Materials Project"}, "values": {"band_gap_eV": 1.8, "gap_type": "indirect", "valence_top_at": "Γ", "conduction_bottom_at": "zone-boundary point k = (0, 1, 0)", "least_direct_gap_eV": 2.04, "least_direct_gap_at": "zone-boundary point k = (0, 1, 0)", "sizes_of_the_largest_moments_within_atomic_spheres_μB": {"Ti": 0.67}}, "measured": ["Measured on Ti2O3 (corundum, R-3c): band gap 0.2 eV (optical conductivity).", "Measured on Ti2O3 (corundum, R-3c): band gap 0.2 eV (approximate, semiconducting phase below 390 K).", "Measured on Ti2O3 (R-3c): band gap 0.1 eV."], "ground_state": {"method": "r²SCAN+U", "program": "dft", "energy_above_hull_meV_per_atom": 68, "band_gap_eV": 1.0, "magnetic_order": "antiferromagnetic", "kind_of_order_is_decided_in_this_method": false}, "notes_on_the_results": {"notes": ["The remaining notes are on the crystal's structure and ground state.", "The crystal's relaxation began in space group P-31c with 20 atoms in the primitive cell, and didn't keep that symmetry.", "The crystal lies 68 meV per atom above another structure of this formula, one from OQMD in space group Immm.", "Another structure of this formula, one from the Materials Project in space group C2/c, lies 56 meV per atom below the crystal.", "The magnetic order is undecided, since the lowest states are too close to rank with confidence."]}, "run_times": {"this_property": ["HSE06 single point with band energies (20 atoms, 32 k-points, bands at 2 k-points, spin-polarised): 91 s on 16 vCPUs (AMD EPYC)."]}}